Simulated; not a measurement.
{"formula": "TiFe2Pd9", "space_group": "P4/mmm", "property": "Bader charges", "method": {"name": "r²SCAN, with Bader's analysis of the density", "program": "our DFT code", "known_error": "In our tests on over 100 crystals, our DFT code's and VASP's mean charges of an element differed by 0.01 e in the median, and by about 0.3 e at most, in perchlorates, where our DFT code's match a calculation with all the electrons."}, "notes": ["Sites are numbered by element in the order of the structure's list, and are given only where an element's atoms differ by 0.05 e or more.", "A Bader charge is not an oxidation state: in a salt it's usually smaller, and in an alloy it also counts how the atoms share the space.", "Our own script averages the atoms' charges, and gives any maximum of the density on a bond between two like atoms of a non-metal or metalloid to those atoms.", "Electrons between the atoms, as in an electride, count as an atom's unless the density has a maximum there.", "The remaining notes are on the crystal's structure and ground state.", "r²SCAN puts the magnetic metals Cr, Fe and Co too low in energy beside many of their compounds, so one that has been made can seem unstable, most of all where that element is among its competing phases.", "r²SCAN can give a metal moments that are too large, or that the real one lacks, and can choose the wrong order."], "structure": {"cell": {"a": 3.872, "c": 11.632}, "sites": [["Ti", "1a", 0, 0, 0], ["Fe", "2g", 0, 0, 0.3362], ["Pd", "1c", 0.5, 0.5, 0], ["Pd", "2e", 0, 0.5, 0.5], ["Pd", "2h", 0.5, 0.5, 0.3332], ["Pd", "4i", 0, 0.5, 0.1668]], "relaxed_in": "r²SCAN", "starting_structure": "a calculated one from the Alexandria database"}, "values": {"mean_charges_e": {"Ti": 1.6, "Fe": 0.84, "Pd": -0.36}, "charges_of_unlike_sites_e": {"Pd1": -0.49, "Pd2": -0.29, "Pd3": -0.3, "Pd4": -0.4}, "mean_basin_volumes_Å3": {"Ti": 9.5, "Fe": 10.9, "Pd": 15.9}}, "ground_state": {"method": "r²SCAN", "program": "our DFT code", "energy_above_hull_meV_per_atom": 7, "magnetic_order": "ferromagnetic"}, "run_times": {"this_property": ["Our DFT code, r²SCAN single point with Bader charges (12 atoms, 648 k-points, spin-polarised): 44 s on 16 vCPUs (AMD EPYC)."]}}